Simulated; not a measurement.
{"formula": "BeTe", "space_group": "P6_3mc", "property": "infrared spectrum", "method": {"name": "r²SCAN, from the harmonic vibrations at Γ and the Born charges", "program": "dft", "known_error": "In our tests of r²SCAN on 200 measured infrared and Raman lines of 41 crystals, half of the frequencies were within 1.6% and nine in ten within 7%, soft ones worst, but no intensity was compared with a measurement."}, "notes": ["By symmetry, the optical modes are 2E2, seen in Raman spectra alone; A1 + E1, seen in both Raman and infrared spectra; and 2B1, seen in neither.", "Only a few kinds of bond are examined in naming a mode's motion, so it may also stretch others.", "The lines are at their harmonic, transverse frequencies. Stability away from Γ wasn't calculated. Intensities are areas, averaged over directions and for a mole of the formula as it's written. A relative one has the largest as 100, and is null where symmetry forbids the line. Brackets give the direction of the field that is absorbed. Only the main shares of the kinetic energy are given.", "The values leave out spin–orbit coupling.", "The remaining notes are on the crystal's structure and ground state.", "The gap in r²SCAN is typically 20 to 30% too narrow, by our tests.", "With spin–orbit coupling a gap in r²SCAN is usually too narrow, so it needn't be nearer the real one than the gap without."], "values": {"infrared_active_lines": 2, "strongest_line_cm-1": 457, "its_intensity_km_per_mol": 429, "total_intensity_km_per_mol": 677, "highest_polar_longitudinal_frequency_cm-1": 495, "lines": [{"frequency_cm-1": 70, "symmetry": "E2", "relative_intensity": null, "raman_active": true, "kinetic_energy": "Te 95%"}, {"frequency_cm-1": 161, "symmetry": "B1", "relative_intensity": null, "raman_active": false, "kinetic_energy": "Te 100%"}, {"frequency_cm-1": 435, "symmetry": "E2", "relative_intensity": null, "raman_active": true, "kinetic_energy": "Be 95%", "motion": "stretches Be–Te"}, {"frequency_cm-1": 453, "symmetry": "A1 (∥ c)", "relative_intensity": 58, "raman_active": true, "kinetic_energy": "Be 93%", "motion": "stretches Be–Te"}, {"frequency_cm-1": 457, "symmetry": "E1 (⊥ c)", "relative_intensity": 100, "raman_active": true, "kinetic_energy": "Be 93%", "motion": "stretches Be–Te"}, {"frequency_cm-1": 501, "symmetry": "B1", "relative_intensity": null, "raman_active": false, "kinetic_energy": "Be 100%", "motion": "stretches Be–Te"}]}, "structure": {"cell": {"a": 3.987, "c": 6.582}, "sites": [["Be", "2b", "1/3", "2/3", 0], ["Te", "2b", "1/3", "2/3", 0.3736]], "relaxed_in": "r²SCAN", "starting_structure": "a calculated one from the Materials Project"}, "ground_state": {"method": "r²SCAN", "program": "dft", "energy_above_hull_meV_per_atom": 6, "magnetic_order": "none"}, "notes_on_the_results": {"notes": ["The Born charges, as means over directions and each element's atoms, are 1.40 for Be and −1.40 for Te.", "The remaining notes are on the crystal's structure and ground state.", "The crystal lies 6 meV per atom above another structure of this formula, one from the Materials Project in space group F-43m."]}, "run_times": {"this_property": ["r²SCAN DFPT Γ-point phonons, permittivity and Born charges with their ground state (4 atoms, 144 k-points, 600-point k-mesh for the density and further k-points of its own for the field's response): 31 s on 4 vCPUs (AMD EPYC)."]}}